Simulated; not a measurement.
{"formula": "C6H10N4", "space_group": "P2_1/c", "property": "spin–orbit splittings at the band edges", "method": {"name": "r²SCAN with spin–orbit coupling", "program": "dft", "known_error": "In our tests on 11 semiconductors with no atom heavier than tellurium, r²SCAN's split-off energies were typically 5% under the measured ones (in Carrier and Wei, arXiv:cond-mat/0403409), while its gaps are usually too narrow, and its spin splittings have had only one test against measurement (Sakano et al., arXiv:1205.3005)."}, "notes": ["The bands, and so the gap, were made self-consistent with spin–orbit coupling, with no atom moved.", "The crystal has an inversion, which with time reversal keeps every level twofold, so no band's spins are split.", "Coordinates of k are in the reciprocal axes of the conventional cell.", "The remaining notes are on the crystal's structure and ground state.", "In a crystal of molecules, the gap in r²SCAN+rVV10 was typically 35 to 45% narrower than by G₀W₀ in our tests."], "caution": "The crystal's structure or ground state is in some doubt; see the notes after the results.", "structure": {"cell": {"a": 5.11, "b": 9.966, "c": 7.094, "beta": 120.44}, "sites": [["C", "4e", 0.0603, 0.0392, 0.1013], ["C", "4e", 0.0943, 0.151, 0.3824], ["C", "4e", 0.3977, 0.1688, 0.3858], ["H", "4e", 0.0108, 0.7468, 0.1197], ["H", "4e", 0.1256, 0.0953, 0.5258], ["H", "4e", 0.4321, 0.228, 0.8494], ["H", "4e", 0.4055, 0.6404, 0.9576], ["H", "4e", 0.5064, 0.0665, 0.1587], ["N", "4e", 0.107, 0.5746, 0.3181], ["N", "4e", 0.3541, 0.0769, 0.2117]], "relaxed_in": "r²SCAN+rVV10", "starting_structure": "a measured one from the Crystallography Open Database"}, "values": {"r²SCAN_gap_without_the_coupling_eV": 2.84, "r²SCAN_gap_with_the_coupling_eV": 2.84, "valence_top_at": "near k = (0.04, 0, −0.38)", "conduction_bottom_at": "near k = (0, 0.25, 0)", "valence_spin_splitting_meV": 0, "valence_spin_splitting_coefficient_α_eV_Å": 0, "conduction_spin_splitting_meV": 0, "conduction_spin_splitting_coefficient_α_eV_Å": 0}, "ground_state": {"method": "r²SCAN+rVV10", "program": "dft", "energy_above_hull_meV_per_atom": 173, "magnetic_order": "none"}, "notes_on_the_results": {"notes": ["Without the coupling, neither edge is a threefold level that lies clear of the other bands, so no split-off energy is given.", "The remaining notes are on the crystal's structure and ground state.", "Its volume ends 6% smaller than in the measured structure from which it began. The calculation leaves out thermal and zero-point expansion.", "Another structure of this formula, a measured one (COD 4039025) in space group P2_1/c too, made of separate C₆H₁₀N₄ molecules whose atoms are bonded differently, lies 68 meV per atom below the crystal."]}, "run_times": {"this_property": ["r²SCAN single point (40 atoms, 40 k-points): 13 s on 4 vCPUs (AMD EPYC).", "r²SCAN single point (40 atoms, 120 k-points): 11 s on 16 vCPUs (AMD EPYC).", "r²SCAN single point with band energies, 3 runs (40 atoms, 40 k-points): from 6 s (bands at 10 k-points) to 12 s (bands at 98 k-points) on 16 vCPUs (AMD EPYC), summing to 25 s.", "r²SCAN+SOC single point with band energies (40 atoms, 40 k-points, with a search for the band edges over many further k-points): 13 s on 16 vCPUs (AMD EPYC).", "Together these used 14 vCPU-minutes."]}}